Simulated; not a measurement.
{"formula": "NpBr2F", "space_group": "R3m", "property": "orbital make-up of the electronic states", "method": {"name": "r²SCAN+rVV10, with Löwdin's projections of the states", "program": "our DFT code", "known_error": "In our tests on 61 crystals, our DFT code and VASP agreed within 0.05 eV on a centre and 1 point on a share nine times in ten, but another choice of orbitals often changes a share by 10 to 60% of itself, and typically moves a centre by 0.1 eV, or by 0.3 for an early metal's d and 0.7 for a metal's p."}, "notes": ["Our DFT code projects the states on free atoms' orbitals, made orthogonal by Löwdin's method, and our own script averages over energy, so counts and shares are approximate.", "A shell's centre is the mean energy of the middle 80% of its filled states, over all its element's atoms, and its marks are the means around their 10% and 90% points. Its count includes its share of the bonds, so a formally empty shell has one too.", "What a shell has below the lowest energy that is counted, as in the 2s bands of N, O and F, is left out, so its count can be short.", "Energies are from the valence-band top, and states are counted down to −12 eV. A shell may have gaps between its marks, so its centre is a mean and needn't be a level. Weight in a distant band can pull a mark far out, and the centre too.", "In reality the 5f states of Np are much changed by spin–orbit coupling and by correlation, which are left out, so their figures are only a rough guide.", "The shares of the highest filled and the lowest empty state are means over any states that are degenerate with them. Those within 0.3 eV can differ, since a flatter band nearby can outweigh that state.", "The rest of the states lies in shells that aren't named, such as most elements' outer s, or in no orbital, as between the atoms. Most metals' empty p shells aren't projected on, so their neighbours' counts and shares take in part of that weight.", "The d shell of Np is wide enough to take in part of the neighbours' states, so its weight in the filled states can be too high.", "These states are calculated without spin–orbit coupling, which would split Br 4p.", "The remaining notes are on the crystal's structure and ground state.", "A partly filled 5f shell has several states in r²SCAN, and a calculation can end in one that is up to 0.1 eV per atom above the lowest, with another gap and another ranking of the magnetic orders.", "The ground state's moments on neptunium are the spins alone, without the orbital moments that spin–orbit coupling brings. The real moments on neptunium, and their order, may be quite different, or they may vanish.", "r²SCAN puts the filled 5f levels of neptunium too high and the empty ones too low, so the real gap may be much wider than r²SCAN's, as it was by 1.5 to 2 eV in our tests of three dioxides.", "With spin–orbit coupling a gap in r²SCAN+rVV10 is usually too narrow, so it needn't be nearer the real one than the gap without.", "r²SCAN+rVV10 can choose the wrong magnetic order, or give one to a crystal that really has none."], "caution": "The crystal's structure or ground state is in some doubt; see the notes after the results.", "structure": {"cell": {"a": 4.145, "c": 20.914}, "sites": [["Np", "3a", 0, 0, 0], ["Br", "3a", 0, 0, 0.2407], ["Br", "3a", 0, 0, 0.4269], ["F", "3a", 0, 0, 0.6682]], "relaxed_in": "r²SCAN+rVV10", "starting_structure": "a calculated one from the Alexandria database"}, "values": {"filled_shells": {"Np 6d": {"electrons_per_atom": 1.2, "centre_eV": -4.48, "lower_mark_eV": -7.1, "upper_mark_eV": -2.7}, "Np 5f": {"electrons_per_atom": 4.2, "centre_eV": -0.17, "lower_mark_eV": -1.5, "upper_mark_eV": -0.1}, "Br 4p": {"electrons_per_atom": 5.3, "centre_eV": -3.09, "lower_mark_eV": -4.0, "upper_mark_eV": -2.4}, "F 2p": {"electrons_per_atom": 5.4, "centre_eV": -6.59, "lower_mark_eV": -7.2, "upper_mark_eV": -5.0}}, "shares_within_0.3_eV_of_the_valence_band_top_percent": {"Np 5f": 95, "Br 4p": 3, "F 2p": 1, "Np 6d": 1}, "shares_within_0.3_eV_of_the_conduction_band_bottom_percent": {"Np 5f": 92, "Np 6d": 5, "Br 4p": 2, "the rest": 1}, "shares_of_the_highest_filled_state_percent": {"Np 5f": 87, "Br 4p": 11, "F 2p": 1, "the rest": 1}, "shares_of_the_lowest_empty_state_percent": {"Np 5f": 87, "Np 6d": 7, "Br 4p": 3, "the rest": 2}, "other_spins_edge_below_the_valence_band_top_eV": 1.91, "other_spins_edge_above_the_conduction_band_bottom_eV": 0.74, "top_and_bottom_have_opposite_spins": false}, "ground_state": {"method": "r²SCAN+rVV10", "program": "our DFT code", "energy_above_hull_meV_per_atom": 0, "magnetic_order": "ferromagnetic", "kind_of_order_is_decided_in_this_method": false}, "notes_on_the_results": {"notes": ["The remaining notes are on the crystal's structure and ground state.", "The magnetic order is undecided, since the lowest states are too close to rank with confidence."]}, "run_times": {"this_property": ["Our DFT code, r²SCAN+rVV10 single point with density of states (4 atoms, 7×7×7 k-mesh, 16×16×16 k-mesh for the density of states, spin-polarised): 54 s on 16 vCPUs (Intel Xeon)."]}}